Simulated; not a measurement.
{"formula": "Sc11Nb3O24", "space_group": "P1", "property": "relaxed structure and formation energy", "method": {"name": "r²SCAN", "program": "dft", "known_error": "On oxides and halides in our tests, it missed measured formation enthalpies by 0.07 eV per atom and volumes by 1% on average. Its competing phases and elements may have used any of our builds. Put on one zero, their energies agreed within 0.13 meV per atom in nine of ten, but about one magnetic run in fifty ended in another state."}, "notes": ["A learned potential took the relaxation's first steps, and DFT finished it. No distortion of lower symmetry was looked for, except any that an order of spins or orbitals brings, so the crystal may be unstable against one.", "The hull is built from a list of measured and predicted phases of these elements, in the same method. Most of those were relaxed by a learned potential and then loosely by DFT, which in a few left the potential's cell as it was.", "In our tests the cohesive energies of 22 transition metals missed by 0.4 eV per atom on average, and a compound carries its elements' errors in proportion.", "A label such as Sc1 counts that element's sites, in the structure's order.", "The formation energy is relative to hcp Sc (ferromagnetic in r²SCAN, unlike the real metal; the moments lower that metal by about 40 meV per Sc atom), bcc Nb and O₂ molecules.", "The relaxed crystal is itself among the listed phases, one from the Materials Project.", "In a wide-gap oxide of Ti, V, Nb, Ta, Mo or W, the gap in r²SCAN is typically 0 to 15% below the measured edge of absorption, by our tests."], "values": {"formation_energy_eV_per_atom": -3.614, "energy_above_hull_meV_per_atom": 8, "cohesive_energy_eV_per_atom": 7.08, "band_gap_eV": 3.73, "gap_is_direct": false, "least_direct_gap_eV": 3.77, "density_g_per_cm3": 4.45, "volume_Å3_per_atom": 11.36, "magnetic_order": "none", "dimensions_of_bonding": 3, "is_polar": true, "nearest_neighbours_Å": {"Nb–O": 1.93, "Sc–O": 2.01}, "neighbours": {"Sc1, Sc3, Sc6, Sc7, Sc8, Sc9, Sc10 and Sc11": "7 O (6 at 2.01 to 2.27 and 1 at 2.55 to 2.73 Å)", "Sc2 and Sc4": "7 O at 2.02 to 2.51 Å", "Sc5": "7 O (6 at 2.06 to 2.16 and 1 at 2.89 Å)", "Nb1, Nb2 and Nb3": "6 O at 1.93 to 2.15 Å", "O1, O3, O4, O11, O13, O18, O20 and O23": "4 Sc at 2.01 to 2.18 Å", "O2, O9, O10, O12, O17, O19, O21, O22 and O24": "1 Nb at 1.93 to 1.99 Å and 3 Sc (2 at 2.11 to 2.20 and 1 at 2.46 to 2.73 Å)", "O5": "1 Nb at 1.95 Å and 2 Sc at 2.12 and 2.15 Å", "O6, O8, O15 and O16": "1 Nb at 1.94 to 2.08 Å and 3 Sc at 2.07 to 2.29 Å", "O7 and O14": "2 Nb at 1.98 to 2.15 Å and 2 Sc (1 at 2.20 to 2.22 and 1 at 2.69 to 2.89 Å)"}, "shortest_distances_of_other_pairs_Å": {"Sc–Sc": 3.22, "Sc–Nb": 3.29, "Nb–Nb": 3.56}, "lowest_mixture_of_other_formulas": [{"formula": "Sc2O3", "space_group": "Ia-3", "share_of_atoms": 0.526, "formation_energy_eV_per_atom": -3.857, "structure_is_from": "the Materials Project"}, {"formula": "ScNbO4", "space_group": "P2/c", "share_of_atoms": 0.474, "formation_energy_eV_per_atom": -3.36, "structure_is_from": "the Materials Project"}], "energy_above_that_mixture_meV_per_atom": 8}, "structure": {"cell": {"a": 7.866, "b": 7.887, "c": 7.921, "alpha": 71.33, "beta": 72.25, "gamma": 72.31}, "sites": [["Sc", "1a", 0, 0, 0], ["Sc", "1a", 0.02, 0.7955, 0.6767], ["Sc", "1a", 0.1776, 0.3567, 0.8835], ["Sc", "1a", 0.2123, 0.1602, 0.5556], ["Sc", "1a", 0.3159, 0.971, 0.2177], ["Sc", "1a", 0.4994, 0.4954, 0.4864], ["Sc", "1a", 0.5347, 0.2833, 0.176], ["Sc", "1a", 0.6789, 0.8613, 0.3817], ["Sc", "1a", 0.7099, 0.6495, 0.0634], ["Sc", "1a", 0.8231, 0.4649, 0.7112], ["Sc", "1a", 0.8914, 0.1789, 0.3511], ["Nb", "1a", 0.0995, 0.5815, 0.2858], ["Nb", "1a", 0.3928, 0.6759, 0.8419], ["Nb", "1a", 0.6062, 0.0791, 0.7762], ["O", "1a", 0.0194, 0.2416, 0.7842], ["O", "1a", 0.0208, 0.3498, 0.4033], ["O", "1a", 0.0982, 0.1642, 0.1095], ["O", "1a", 0.1123, 0.9897, 0.4583], ["O", "1a", 0.1904, 0.8041, 0.1544], ["O", "1a", 0.2032, 0.8935, 0.7818], ["O", "1a", 0.2502, 0.5063, 0.0333], ["O", "1a", 0.2794, 0.5882, 0.6887], ["O", "1a", 0.3298, 0.4332, 0.3643], ["O", "1a", 0.3787, 0.2137, 0.6912], ["O", "1a", 0.4371, 0.0641, 0.3713], ["O", "1a", 0.4749, 0.1511, 0.0073], ["O", "1a", 0.52, 0.7443, 0.285], ["O", "1a", 0.5157, 0.8382, 0.8952], ["O", "1a", 0.588, 0.6626, 0.6169], ["O", "1a", 0.6056, 0.4887, 0.9466], ["O", "1a", 0.6918, 0.3027, 0.6441], ["O", "1a", 0.6911, 0.4024, 0.2686], ["O", "1a", 0.742, 0.9841, 0.5552], ["O", "1a", 0.7774, 0.0793, 0.1919], ["O", "1a", 0.8303, 0.9384, 0.8685], ["O", "1a", 0.8809, 0.7072, 0.1903], ["O", "1a", 0.9333, 0.5636, 0.8676], ["O", "1a", 0.9698, 0.6586, 0.5079]], "relaxed_in": "r²SCAN", "before_relaxation": {"source": "a calculated one from the Materials Project", "space_group": "P1", "cell": {"a": 7.904, "b": 7.919, "c": 7.947, "alpha": 71.5, "beta": 72.08, "gamma": 72.29}, "sites": [["Sc", "1a", 0, 0, 0], ["Sc", "1a", 0.0219, 0.7946, 0.6773], ["Sc", "1a", 0.1761, 0.3564, 0.8848], ["Sc", "1a", 0.2124, 0.1579, 0.5581], ["Sc", "1a", 0.3179, 0.9692, 0.2165], ["Sc", "1a", 0.4997, 0.4964, 0.4908], ["Sc", "1a", 0.5354, 0.2827, 0.18], ["Sc", "1a", 0.6772, 0.8618, 0.3856], ["Sc", "1a", 0.7107, 0.6488, 0.0681], ["Sc", "1a", 0.8199, 0.4669, 0.7167], ["Sc", "1a", 0.8924, 0.1772, 0.3511], ["Nb", "1a", 0.1002, 0.5787, 0.288], ["Nb", "1a", 0.3885, 0.6777, 0.8513], ["Nb", "1a", 0.6073, 0.0797, 0.7785], ["O", "1a", 0.0176, 0.243, 0.7851], ["O", "1a", 0.0239, 0.3464, 0.401], ["O", "1a", 0.0997, 0.1602, 0.1094], ["O", "1a", 0.1136, 0.9868, 0.4569], ["O", "1a", 0.1995, 0.7993, 0.1422], ["O", "1a", 0.2037, 0.898, 0.7784], ["O", "1a", 0.2486, 0.4998, 0.0376], ["O", "1a", 0.2784, 0.588, 0.6934], ["O", "1a", 0.3313, 0.4336, 0.3684], ["O", "1a", 0.378, 0.2134, 0.6935], ["O", "1a", 0.4367, 0.064, 0.3729], ["O", "1a", 0.476, 0.1516, 0.0113], ["O", "1a", 0.519, 0.7434, 0.2896], ["O", "1a", 0.5186, 0.8389, 0.9005], ["O", "1a", 0.5865, 0.6648, 0.6221], ["O", "1a", 0.6043, 0.4892, 0.9525], ["O", "1a", 0.6928, 0.3054, 0.6459], ["O", "1a", 0.6927, 0.4021, 0.2719], ["O", "1a", 0.7436, 0.9844, 0.5552], ["O", "1a", 0.7775, 0.0792, 0.1936], ["O", "1a", 0.8338, 0.9381, 0.869], ["O", "1a", 0.8793, 0.7098, 0.1939], ["O", "1a", 0.9329, 0.5639, 0.8708], ["O", "1a", 0.9701, 0.6575, 0.5115]]}}, "notes_on_the_results": {"notes": ["Through its 7 O, each Sc shares edges with 7 to 8 Sc and 1 to 2 Nb, and corners with 1 to 2 Sc and 1 to 2 Nb. Through its 6 O, Nb1 shares edges with 5 Sc, and corners with 6 Sc and 1 Nb (Nb–O–Nb 119°). Through its 6 O, Nb2 shares edges with 6 Sc, and corners with 4 Sc and 2 Nb (Nb–O–Nb 119 to 141°). Through its 6 O, Nb3 shares edges with 6 Sc, and corners with 5 Sc and 1 Nb (Nb–O–Nb 141°).", "Another structure of this formula, one from the Materials Project in space group P1 too, lies 4 meV per atom above the crystal, which counts as a tie, and has nearly the same volume.", "No moments survive from a start with parallel spins.", "The band gap is indirect, from Γ to the zone-boundary point k = (0.5, 0, 0.5). The least direct gap lies at Γ. Here k is in the reciprocal axes of the conventional cell."]}, "run_times": {"relaxation_and_ground_state": ["The learned potential PET-MAD, first guess at the structure, which DFT may not use (38 atoms): 20 s on 4 vCPUs (Intel Xeon).", "r²SCAN single point, 2 runs (38 atoms): 2.1 min (3×3×3 k-mesh, spin-polarised) and 2.1 min (96 k-points) on 4 vCPUs.", "r²SCAN relaxation (38 atoms, 3×3×3 k-mesh, 6 steps): 19 s on 16 vCPUs (AMD EPYC).", "r²SCAN single point with band energies (38 atoms, 3×3×3 k-mesh, bands at 124 k-points): 43 s on 16 vCPUs (AMD EPYC).", "r²SCAN single point with band energies, 2 runs (38 atoms, 3×3×3 k-mesh): 71 s (bands at 15 k-points) and 3.0 min (bands at 29 k-points) on 4 vCPUs (Intel Xeon).", "Together these used 51 vCPU-minutes."]}}